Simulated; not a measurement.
{"formula": "LaGa2Br5", "space_group": "C2/c", "property": "Bader charges", "method": {"name": "r²SCAN+rVV10, with Bader's analysis of the density", "program": "our DFT code", "known_error": "In our tests on over 100 crystals, our DFT code's and VASP's mean charges of an element differed by 0.01 e in the median, and by about 0.3 e at most, in perchlorates, where our DFT code's match a calculation with all the electrons."}, "notes": ["A Bader charge is not an oxidation state: in a salt it's usually smaller, and in an alloy it also counts how the atoms share the space.", "Our own script averages the atoms' charges, and gives any maximum of the density on a bond between two like atoms of a non-metal or metalloid to those atoms.", "The remaining notes are on the crystal's structure and ground state.", "The gap of a halide in r²SCAN+rVV10 is typically 25 to 35% too narrow, by our tests."], "caution": "The crystal's structure or ground state is in some doubt; see the notes after the results.", "values": {"mean_charges_e": {"La": 2.01, "Ga": 0.66, "Br": -0.67}, "mean_basin_volumes_Å3": {"La": 21.9, "Ga": 23.9, "Br": 39.9}}, "structure": {"cell": {"a": 13.57, "b": 7.636, "c": 11.377, "beta": 113.23}, "sites": [["La", "4a", 0, 0, 0], ["Ga", "8f", 0.1038, 0.4908, 0.2149], ["Br", "4e", 0, 0.8857, 0.25], ["Br", "8f", 0.1132, 0.3253, 0.5003], ["Br", "8f", 0.1975, 0.1955, 0.1385]], "relaxed_in": "r²SCAN+rVV10", "starting_structure": "a calculated one from the Alexandria database"}, "ground_state": {"method": "r²SCAN+rVV10", "program": "our DFT code", "energy_above_hull_meV_per_atom": 139, "magnetic_order": "none"}, "notes_on_the_results": {"notes": ["The remaining notes are on the crystal's structure and ground state.", "The crystal's relaxation moved far from the starting structure."]}, "run_times": {"this_property": ["Our DFT code, r²SCAN+rVV10 single point with Bader charges (16 atoms, 75 k-points): 28 s on 16 vCPUs (Intel Xeon)."]}}